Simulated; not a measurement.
{"formula": "C12H12N2Te2", "space_group": "P-1", "property": "band gap", "method": {"name": "HSE06, without phonons or spin–orbit coupling, but for the values that name the coupling", "program": "dft", "known_error": ""}, "notes": ["The change that spin–orbit coupling makes to the gap is from HSE06 made self-consistent with it.", "Coordinates of k are in the reciprocal axes of the conventional cell."], "values": {"band_gap_eV": 2.14, "gap_type": "direct", "valence_top_at": "zone-boundary point k = (0.5, 0, 0.5)", "conduction_bottom_at": "zone-boundary point k = (0.5, 0, 0.5)", "least_direct_gap_eV": 2.14, "band_gap_with_spin_orbit_eV": 2.12, "least_direct_gap_with_spin_orbit_eV": 2.12}, "structure": {"cell": {"a": 6.725, "b": 7.425, "c": 7.666, "alpha": 63.83, "beta": 67.42, "gamma": 87.57}, "sites": [["C", "2i", 0.0222, 0.1783, 0.1352], ["C", "2i", 0.0616, 0.7147, 0.0179], ["C", "2i", 0.074, 0.3358, 0.7723], ["C", "2i", 0.2832, 0.2854, 0.7209], ["C", "2i", 0.2852, 0.6587, 0.958], ["C", "2i", 0.3509, 0.183, 0.8838], ["H", "2i", 0.0148, 0.4156, 0.6493], ["H", "2i", 0.3108, 0.5833, 0.858], ["H", "2i", 0.3113, 0.5551, 0.0989], ["H", "2i", 0.3912, 0.3246, 0.558], ["H", "2i", 0.4111, 0.7925, 0.8681], ["H", "2i", 0.5137, 0.1422, 0.8513], ["N", "2i", 0.2223, 0.1284, 0.088], ["Te", "2i", 0.1732, 0.915, 0.5372]], "relaxed_in": "r²SCAN+rVV10", "starting_structure": "a measured one from the Crystallography Open Database"}, "ground_state": {"method": "r²SCAN+rVV10", "program": "dft", "energy_above_hull_meV_per_atom": 209, "band_gap_eV": 1.55, "band_gap_with_spin_orbit_eV": 1.54, "magnetic_order": "none"}, "notes_on_the_results": {"notes": ["The valence bands are as high at a point near k = (0.5, 0.17, 0.42), to within 0.01 eV."]}, "run_times": {"this_property": ["HSE06 single point with band energies, 2 runs (28 atoms): 17 s (18 k-points, bands at 2 k-points) and 22 s (36 k-points, bands at 6 k-points) on 16 vCPUs (AMD EPYC).", "HSE06+SOC single point with band energies (28 atoms, 18 k-points, bands at 2 k-points): 71 s on 16 vCPUs (AMD EPYC).", "Together these used 29 vCPU-minutes."]}}